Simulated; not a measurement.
{"formula": "LaAlO3", "space_group": "R-3c", "property": "a dopant's or impurity's charge states, levels and formation energy", "of": {"defect": "Ni on La's site"}, "series": ["Guests on La's site in LaAlO3 (R-3c)", "Ni on La's site in different crystals"], "results": {"r²SCAN": {"method": {"name": "r²SCAN supercell at one k-point, searched from several starting structures in PBEsol, corrected for its size, and set against HSE06's band edges, with the energies of the states that are stable or nearly so from a larger supercell of 200 atoms", "program": "VASP 6.6.1 for the supercells and the alignment of the band edges, and our DFT code for the host's permittivities, gap in HSE06 and competing phases, with our own scripts for the search, the relaxations and the size correction", "known_error": "As it's run here, against 45 measured levels of 3d metals on a site (19 in Si or Ge), this method was 0.21 eV off on average, or 17% of the gap (101% at worst), and mostly too high, where guessing mid-gap is 24% off. Any that it didn't find in the gap (8) count as at its edge. That missed our pass mark, since it often mistook the change from one guest to another. As it's run here, 30 levels of 3d metals were 0.19 eV from measured ones on average, or 22% of their mean depth, and mostly too high. Any that it didn't find in the gap (1) count as at its edge. The tests of the method as it's run here weren't blind: the calculation, and our rules for which values count, were refined after results on those cases had been seen, though nothing was fitted to them. With earlier builds and no larger supercell, a blind test passed our mark on 28 levels of Ti to Cu, nearly all in tetrahedral semiconductors, whose depths were 0.18 eV from measured ones on average (21% of the mean depth), though both in gaps of over 3.5 eV were 0.8 eV too high. Formation energies were checked only for 8 interstitial 3d metals in Si, and were 0.43 eV (16%) from measured ones on average, and mostly too low.", "formation_energies": "They are VASP's, all lowered by 0.15 eV, which is our DFT code's difference from it on single points at a charge of −1, each with its own elements. That is because VASP's PAW files here are lighter."}, "values": {"host_band_gap_in_HSE06_eV": 5.32, "stable_charges": [1, 0, -1, -2], "transition_levels": [{"charges": "+1/0", "above_valence_band_eV": 0.54, "below_conduction_band_eV": 4.78}, {"charges": "0/-1", "above_valence_band_eV": 1.41, "below_conduction_band_eV": 3.91}, {"charges": "-1/-2", "above_valence_band_eV": 3.88, "below_conduction_band_eV": 1.44}], "formation_energy_with_fermi_level_at_valence_band_top_eV": {"+1": 2.04, "0": 2.59, "-1": 4.0, "-2": 7.88, "-3": 13.66}, "formation_energy_with_fermi_level_in_mid_gap_eV": 1.34, "growth_for_these_energies": {"favours_the_defect": "most", "chemical_potentials_from_elements_at_0_K_eV": {"Ni": -1.31, "La": -8.09}, "in_equilibrium_with": ["O₂ gas at 1000 K and 1 bar", "solid NiO from the Materials Project", "solid NiAl₂O₄ from OQMD"]}, "unpaired_electrons": {"+1": 0, "0": 1, "-1": 2, "-2": 1}, "capture_of_a_carrier": {"charge_before": -2, "captures": "hole", "zero_phonon_line_eV": 3.88, "relaxation_energy_eV": 1.73, "mean_phonon_energy_meV": null, "huang_rhys_factor": null, "classical_barrier_to_nonradiative_capture_eV": null, "emission_peak_if_radiative_eV": 2.16, "emission_width_at_300_K_eV": null}}, "bader_charges": {"method": "Bader's partition of r²SCAN's density in our DFT code, on VASP's structures and spins, in units of e. They are usually much smaller than formal charges.", "by_the_cell's_charge": {"+1": {"guest": 1.44, "atom_that_it_replaces": 2.15, "nearest_neighbours": [{"element": "O", "count": 5, "mean_charge": -1.34, "in_the_perfect_crystal": -1.58}]}, "0": {"guest": 1.35, "atom_that_it_replaces": 2.15, "nearest_neighbours": [{"element": "O", "count": 5, "mean_charge": -1.43, "in_the_perfect_crystal": -1.58}]}, "−1": {"guest": 1.23, "atom_that_it_replaces": 2.15, "nearest_neighbours": [{"element": "O", "count": 5, "mean_charge": -1.54, "in_the_perfect_crystal": -1.58}]}, "−2": {"guest": 0.73, "atom_that_it_replaces": 2.15, "nearest_neighbours": [{"element": "O", "count": 4, "mean_charge": -1.56, "in_the_perfect_crystal": -1.58}]}}}, "second_code": {"method": "Our DFT code repeated the stable states in r²SCAN as single points on VASP's structures and spins, with its own PAW files and its own energies of the elements. It then searched each for a lower electronic state, with the spin free and the atoms held. The structures, the band edges, any change in a larger supercell and any hydrogen-like estimate are taken from the first calculation, so those aren't checked.", "levels_above_valence_band": {"(+1/0)": {"VASP_eV": 0.54, "dft_eV": 0.56, "difference_as_percent_of_the_gap": 0.3}, "(0/−1)": {"VASP_eV": 1.41, "dft_eV": 1.44, "difference_as_percent_of_the_gap": 0.5}, "(−1/−2)": {"VASP_eV": 3.88, "dft_eV": 3.94, "difference_as_percent_of_the_gap": 1.1}}, "formation_energy_from_the_elements_in_mid_gap": {"VASP_eV": 8.27, "dft_eV": 8.12, "difference_as_percent": -1.9}, "search_by_charge": {"+1": "It found no state more than 0.05 eV lower.", "0": "It found no state more than 0.05 eV lower.", "−1": "It found no state more than 0.05 eV lower.", "−2": "It found no state more than 0.05 eV lower."}}, "g0w0": {"method": "Our DFT code ran G₀W₀ from r²SCAN, without spin–orbit coupling, on the host's own cell, with a k-mesh of 3×3×3, and on the defect's closed shells, with the supercell's 80 sites and one k-point. A closed shell's quasiparticle gives the level with the atoms held, and our own code corrects that for the cell's size, taking its charge as a point. VASP's energy of the relaxation that follows is added where an electron leaves, and subtracted where one arrives. A level that takes several electrons at once is the mean of its steps. These levels weren't converged in the cell's size or checked against measurements, and a d or f level can depend strongly on the functional from which G₀W₀ starts.", "host's_gap_eV": 5.89, "levels": {"(+1/0)": {"r²SCAN's_level_as_percent_of_HSE06's_gap": 10, "doubt": "Our DFT code warned of this quasiparticle, or it mixes several of r²SCAN's orbitals.", "G₀W₀'s_level_above_its_valence_band_eV": 0.48, "as_percent_of_its_gap": 8, "steps": [{"from_charge": 1, "to_charge": 0, "G₀W₀'s_level_with_the_atoms_held_eV": 1.29, "r²SCAN's_relaxation_energy_eV": 0.84, "change_in_a_larger_supercell_eV": 0.03}]}}}}, "HSE06": {"method": {"name": "HSE06 supercell at one k-point, with the atoms relaxed from where r²SCAN left them after a search in PBEsol, and also from where the other hybrid did, and corrected for its size, with r²SCAN's changes of energy in a larger supercell of 200 atoms", "program": "Our DFT code, after the semilocal runs in VASP 6.6.1, with our own scripts for the search, the relaxations and the size correction", "known_error": "As it's run here, against 45 measured levels of 3d metals on a site (19 in Si or Ge), this method was 0.18 eV off on average, or 16% of the gap (101% at worst), where guessing mid-gap is 24% off. Any that it didn't find in the gap (7) count as at its edge. That missed our pass mark, since it often mistook the change from one guest to another. As it's run here, 30 levels of 3d metals were 0.18 eV from measured ones on average, or 21% of their mean depth. Any that it didn't find in the gap (5) count as at its edge. The tests of the method as it's run here weren't blind: the calculation, and our rules for which values count, were refined after results on those cases had been seen, though nothing was fitted to them."}, "values": {"host_band_gap_eV": 5.48, "stable_charges": [1, 0, -1, -2], "transition_levels": [{"charges": "+1/0", "above_valence_band_eV": 0.32, "below_conduction_band_eV": 5.16}, {"charges": "0/-1", "above_valence_band_eV": 1.0, "below_conduction_band_eV": 4.48}, {"charges": "-1/-2", "above_valence_band_eV": 3.98, "below_conduction_band_eV": 1.5}], "capture_of_a_carrier": {"charge_before": -2, "captures": "hole", "zero_phonon_line_eV": 3.98, "relaxation_energy_eV": 1.71, "mean_phonon_energy_meV": null, "huang_rhys_factor": null, "classical_barrier_to_nonradiative_capture_eV": null, "emission_peak_if_radiative_eV": 2.27, "emission_width_at_300_K_eV": null}}}, "DD-RSH-CAM": {"method": {"name": "DD-RSH-CAM supercell at one k-point, with the atoms relaxed from where r²SCAN left them after a search in PBEsol, and also from where the other hybrid did, and corrected for its size, with r²SCAN's changes of energy in a larger supercell of 200 atoms", "program": "Our DFT code, after the semilocal runs in VASP 6.6.1, with our own scripts for the search, the relaxations and the size correction", "known_error": "As it's run here, against 42 measured levels of 3d metals on a site (19 in Si or Ge), this method was 0.23 eV off on average, or 19% of the gap (89% at worst), where guessing mid-gap is 24% off. Any that it didn't find in the gap (7) count as at its edge. That missed our pass mark, since it often mistook the change from one guest to another. It gave no value for 3 more. As it's run here, 27 levels of 3d metals were 0.44 eV from measured ones on average, or 51% of their mean depth. We count that as a miss. Any that it didn't find in the gap (7) count as at its edge. It gave no value for 3 more, which may be the harder ones. The tests of the method as it's run here weren't blind: the calculation, and our rules for which values count, were refined after results on those cases had been seen, though nothing was fitted to them."}, "values": {"host_band_gap_eV": 6.42, "stable_charges": [1, 0, -1, -2], "transition_levels": [{"charges": "+1/0", "below_conduction_band_eV": 5.79}, {"charges": "0/-1", "above_valence_band_eV": 0.88, "below_conduction_band_eV": 5.54}, {"charges": "-1/-2", "above_valence_band_eV": 5.64, "below_conduction_band_eV": 0.78}], "capture_of_a_carrier": {"charge_before": 0, "captures": "electron", "zero_phonon_line_eV": 5.54, "relaxation_energy_eV": 1.14, "mean_phonon_energy_meV": 69, "huang_rhys_factor": 16.5, "classical_barrier_to_nonradiative_capture_eV": 4.26, "emission_peak_if_radiative_eV": 4.4, "emission_width_at_300_K_eV": 0.71}}}}, "formation_energy_from_the_elements_in_mid_gap": {"about": "The guest comes from its element at 0 K, and any atom that it replaces returns to its own, so no compound limits their chemical potentials. The Fermi level is in the middle of HSE06's gap, and each method has its own lowest charge there. The elements have r²SCAN's structures and magnetic orders in each method, but for weak moments and moves worth under 0.05 eV, and any change that r²SCAN found in a larger supercell is added in each. Unless it's noted otherwise, the r²SCAN and rev-vdW-DF2 values are VASP's, shifted by our DFT code's difference from it on single points in r²SCAN. The HSE06 value comes from the same code and supercells as its levels, with no dispersion forces. The rev-vdW-DF2 value comes from single points in VASP on r²SCAN's structures and spins, at each charge within 0.5 eV of the lowest in r²SCAN. HSE06's and rev-vdW-DF2's formation energies haven't been checked against measurements. HSE06's value rests on elemental La and Ni, and a hybrid is poorly suited to a magnetic metal.", "r²SCAN": {"program": "VASP, shifted towards our DFT code", "charge": -1, "energy_eV": 8.12}, "HSE06": {"program": "our DFT code", "charge": -1, "energy_eV": 7.07, "by_charge_with_fermi_level_at_valence_band_top_eV": {"+1": 8.49, "0": 8.81, "−1": 9.81, "−2": 13.78}}, "rev-vdW-DF2": {"program": "VASP, shifted towards our DFT code", "charge": -1, "energy_eV": 8.55}, "agreement": {"on_the_sign": "they agree", "spread_eV": 1.48, "spread_as_percent_of_the_mean_size": 19}}, "explaining_quantities": {"about": "These are for the first supercell, and the charges that came out stable, except those whose energy is only an estimate. Each functional relaxes from the last one's structure, and stops once it's predicted to gain under 8 meV more (16 in r²SCAN, after its first step), so distances may be a few hundredths of an Å off its own minimum, or still the last one's. One k-point can split bonds that should be equal, by as much as 6% for a soft centre in a narrow gap, and so a splitting of that size doesn't show a real distortion. A guest's move off its site may be false too. Orbitals are Kohn–Sham ones at the supercell's one k-point, which misses the band edges, and count from that functional's own valence-band top with no correction for the cell's charge, so they aren't transition levels. The nearest atoms needn't all be bonded.", "host_band_edges_on_r²SCAN's_structure_with_the_mean_potentials_aligned": {"r²SCAN": {"valence_band_top_eV": 0.0, "conduction_band_bottom_eV": 4.39}, "HSE06": {"valence_band_top_eV": -0.78, "conduction_band_bottom_eV": 4.54}}, "host_static_permittivity_in_r²SCAN_principal_values": [26.1, 26.1, 29.2], "r²SCAN": {"moments_and_shares": "within VASP's atomic spheres", "nearest_atoms_of_the_replaced_atom_Å": {"O": [2.52, 2.52, 2.52, 2.68, 2.68, 2.68, 2.68, 2.68, 2.68, 2.84, 2.85, 2.85]}, "by_charge": {"+1": {"nearest_atoms_Å": {"O": [1.81, 1.92, 1.93, 1.93, 1.94, 3.15, 3.16], "Al": [2.6, 2.6, 3.41], "La": [3.24, 3.24]}, "guest_off_its_site_Å": 1.07, "largest_move_of_a_host_atom_Å": 0.39, "the_cell's_moment_μB": 0, "highest_filled_orbital": {"eV": -0.11, "percent_on_the_guest": 1}, "lowest_empty_orbital": {"eV": 0.17, "percent_on_the_guest": 53}}, "0": {"nearest_atoms_Å": {"O": [1.94, 1.94, 1.95, 1.96, 1.98, 3.15, 3.16], "Al": [2.59, 2.59, 3.39], "La": [3.23, 3.23]}, "guest_off_its_site_Å": 1.02, "largest_move_of_a_host_atom_Å": 0.39, "the_cell's_moment_μB": 1, "moment_on_the_guest_μB": 0.91, "highest_filled_orbital": {"eV": -0.08, "percent_on_the_guest": 1}, "lowest_empty_orbital": {"eV": 1.0, "percent_on_the_guest": 49}}, "-1": {"nearest_atoms_Å": {"O": [2.03, 2.1, 2.1, 2.12, 2.12, 3.05, 3.05], "Al": [2.64, 2.64, 3.36], "La": [3.23, 3.23]}, "guest_off_its_site_Å": 0.91, "largest_move_of_a_host_atom_Å": 0.25, "the_cell's_moment_μB": 2, "moment_on_the_guest_μB": 1.61, "highest_filled_orbital": {"eV": 0.34, "percent_on_the_guest": 34}, "lowest_empty_orbital": {"eV": 2.72, "percent_on_the_guest": 86}}, "-2": {"nearest_atoms_Å": {"O": [2.0, 2.05, 2.05, 2.09, 2.96, 3.07, 3.13], "La": [2.67], "Al": [2.76, 2.77, 2.77, 2.78]}, "guest_off_its_site_Å": 1.23, "largest_move_of_a_host_atom_Å": 0.34, "the_cell's_moment_μB": 1, "moment_on_the_guest_μB": 0.92, "highest_filled_orbital": {"eV": 2.41, "percent_on_the_guest": 91}, "lowest_empty_orbital": {"eV": 4.79, "percent_on_the_guest": 1}}}}, "HSE06": {"moments_and_shares": "Hirshfeld's and Voronoi's, in our DFT code", "nearest_atoms_of_the_replaced_atom_Å": {"O": [2.49, 2.49, 2.5, 2.68, 2.68, 2.69, 2.69, 2.69, 2.69, 2.86, 2.88, 2.88]}, "by_charge": {"+1": {"nearest_atoms_Å": {"O": [1.92, 1.92, 1.93, 1.93, 1.98, 3.16, 3.17], "Al": [2.58, 2.58, 3.39], "La": [3.23, 3.23]}, "guest_off_its_site_Å": 1.04, "largest_move_of_a_host_atom_Å": 0.39, "the_cell's_moment_μB": 0, "moment_on_the_guest_μB": 0.99, "highest_filled_orbital": {"eV": -0.11, "percent_on_the_guest": 0}, "lowest_empty_orbital": {"eV": 1.16, "percent_on_the_guest": 0}}, "0": {"nearest_atoms_Å": {"O": [1.92, 1.92, 1.92, 1.92, 1.98, 3.18, 3.18], "Al": [2.58, 2.58, 3.4], "La": [3.22, 3.23]}, "guest_off_its_site_Å": 1.04, "largest_move_of_a_host_atom_Å": 0.4, "the_cell's_moment_μB": 1, "moment_on_the_guest_μB": 0.97, "highest_filled_orbital": {"eV": -0.08, "percent_on_the_guest": 0}, "lowest_empty_orbital": {"eV": 2.38, "percent_on_the_guest": 45}}, "-1": {"nearest_atoms_Å": {"O": [2.03, 2.09, 2.09, 2.1, 2.1, 3.08, 3.08], "Al": [2.62, 2.62, 3.36], "La": [3.22, 3.22]}, "guest_off_its_site_Å": 0.93, "largest_move_of_a_host_atom_Å": 0.25, "the_cell's_moment_μB": 2, "moment_on_the_guest_μB": 1.7, "highest_filled_orbital": {"eV": 0.15, "percent_on_the_guest": 15}, "lowest_empty_orbital": {"eV": 4.73, "percent_on_the_guest": 83}}, "-2": {"nearest_atoms_Å": {"O": [2.02, 2.07, 2.09, 2.13, 2.91, 3.02, 3.12], "La": [2.74], "Al": [2.78, 2.78, 2.79, 2.8]}, "guest_off_its_site_Å": 1.15, "largest_move_of_a_host_atom_Å": 0.35, "the_cell's_moment_μB": 1, "moment_on_the_guest_μB": 0.93, "highest_filled_orbital": {"eV": 2.12, "percent_on_the_guest": 85}, "lowest_empty_orbital": {"eV": 5.92, "percent_on_the_guest": 1}}}}, "DD-RSH-CAM": {"moments_and_shares": "Hirshfeld's and Voronoi's, in our DFT code", "nearest_atoms_of_the_replaced_atom_Å": {"O": [2.5, 2.51, 2.51, 2.68, 2.68, 2.68, 2.69, 2.69, 2.69, 2.86, 2.86, 2.87]}, "by_charge": {"+1": {"nearest_atoms_Å": {"O": [2.01, 2.04, 2.04, 2.05, 2.16, 3.01, 3.05, 3.26, 3.28], "Al": [2.63, 2.89, 3.25]}, "guest_off_its_site_Å": 0.87, "largest_move_of_a_host_atom_Å": 0.43, "the_cell's_moment_μB": 0, "moment_on_the_guest_μB": 1.8, "highest_filled_orbital": {"eV": -0.11, "percent_on_the_guest": 0}, "lowest_empty_orbital": {"eV": 2.16, "percent_on_the_guest": 3}}, "0": {"nearest_atoms_Å": {"O": [1.96, 1.96, 1.96, 1.97, 2.01, 3.15, 3.15], "Al": [2.6, 2.61, 3.39], "La": [3.24, 3.24]}, "guest_off_its_site_Å": 1.01, "largest_move_of_a_host_atom_Å": 0.37, "the_cell's_moment_μB": 1, "moment_on_the_guest_μB": 1.55, "highest_filled_orbital": {"eV": -0.08, "percent_on_the_guest": 1}, "lowest_empty_orbital": {"eV": 2.28, "percent_on_the_guest": 22}}, "-1": {"nearest_atoms_Å": {"O": [2.03, 2.1, 2.1, 2.1, 2.1, 3.08, 3.08], "Al": [2.63, 2.63, 3.36], "La": [3.23, 3.23]}, "guest_off_its_site_Å": 0.93, "largest_move_of_a_host_atom_Å": 0.24, "the_cell's_moment_μB": 2, "moment_on_the_guest_μB": 1.81, "highest_filled_orbital": {"eV": -0.04, "percent_on_the_guest": 0}, "lowest_empty_orbital": {"eV": 6.9, "percent_on_the_guest": 2}}, "-2": {"nearest_atoms_Å": {"O": [2.05, 2.1, 2.11, 2.15, 2.87, 2.99, 3.08], "Al": [2.79, 2.8, 2.81, 2.82], "La": [2.79]}, "guest_off_its_site_Å": 1.08, "largest_move_of_a_host_atom_Å": 0.34, "the_cell's_moment_μB": 1, "moment_on_the_guest_μB": 0.98, "highest_filled_orbital": {"eV": 2.27, "percent_on_the_guest": 86}, "lowest_empty_orbital": {"eV": 6.95, "percent_on_the_guest": 1}}}}}, "structure": {"host": {"relaxed_in": "r²SCAN", "relaxed_by": "our DFT code", "cell": {"a": 5.369, "c": 13.111}, "sites": [["La", "6a", 0, 0, 0.25], ["Al", "6b", 0, 0, 0], ["O", "18e", 0.47, 0, 0.25]], "starting_structure": "a measured one from the Crystallography Open Database"}, "defect_in_r²SCAN": {"supercell_vectors_Å": [[-5.369, 3.1, 8.74], [-5.369, -3.1, -8.74], [0.0, -6.199, 8.74]], "the_16_nearest_atoms_from_the_guest_by_charge_Å": {"+1": [["O", 0.9, -1.56, -0.01], ["O", -0.32, -0.43, 1.85], ["O", -1.54, -1.14, -0.16], ["O", 0.53, 0.08, -1.85], ["O", 1.77, 0.77, 0.15], ["Al", 2.24, -0.64, -1.15], ["Al", -0.57, -2.26, 1.14], ["O", 0.76, 1.99, 2.32], ["O", -2.1, 0.34, -2.34], ["La", 2.22, -0.63, 2.27], ["La", -0.57, -2.24, -2.28], ["Al", -0.52, 1.0, 3.22], ["Al", -0.6, 0.95, -3.23], ["Al", 2.06, 2.49, 1.11], ["Al", -3.19, -0.54, -1.12], ["O", -3.37, 0.92, 0.04]], "0": [["O", -0.31, -0.46, 1.86], ["O", 0.55, 0.04, -1.86], ["O", -1.54, -1.19, -0.17], ["O", 1.81, 0.74, 0.16], ["O", 0.99, -1.72, 0.0], ["Al", -0.51, -2.28, 1.11], ["Al", 2.23, -0.7, -1.11], ["O", 0.79, 1.96, 2.34], ["O", -2.09, 0.3, -2.35], ["La", 2.22, -0.68, 2.24], ["La", -0.53, -2.27, -2.24], ["Al", -0.5, 0.94, 3.22], ["Al", -0.57, 0.9, -3.22], ["Al", 2.09, 2.44, 1.11], ["Al", -3.16, -0.59, -1.11], ["O", -3.35, 0.87, 0.05]], "-1": [["O", 1.01, 1.76, 0.0], ["O", -0.3, 0.62, -1.98], ["O", 0.69, 0.05, 1.98], ["O", 2.0, -0.69, -0.13], ["O", -1.6, 1.39, 0.13], ["Al", 2.27, 0.76, 1.11], ["Al", -0.47, 2.34, -1.11], ["O", 0.84, -1.81, -2.31], ["O", -1.99, -0.17, 2.31], ["La", -0.47, 2.31, 2.21], ["La", 2.24, 0.74, -2.21], ["Al", -0.45, -0.82, -3.22], ["Al", -0.48, -0.8, 3.22], ["Al", -3.1, 0.72, 1.1], ["Al", 2.17, -2.33, -1.1], ["O", -3.3, -0.77, -0.05]], "-2": [["O", -1.38, 1.18, -0.84], ["O", 1.35, -0.16, 1.53], ["O", 1.4, 1.23, -0.86], ["O", -1.41, -0.25, 1.52], ["La", 0.0, 2.17, 1.55], ["Al", -0.01, -1.04, 2.56], ["Al", 2.69, 0.52, 0.36], ["Al", -0.01, 2.08, -1.83], ["Al", -2.7, 0.53, 0.36], ["O", 0.04, -2.56, 1.47], ["O", 2.81, -1.11, -0.58], ["O", -2.87, -1.09, -0.61], ["O", 0.01, 0.7, -3.13], ["O", -0.03, 3.51, -0.54], ["O", 1.35, -1.74, -2.9], ["O", -2.6, 2.17, 1.35]]}}}, "notes": {"on all the methods": ["Charges from +1 to −3 were calculated, in a supercell of 80 atoms whose images lie 10.7 Å apart. There, at one mean-value k-point, away from Γ, VASP relaxed 103 defect structures with PBEsol, and then, with r²SCAN, the best at each charge that the defect held. A relaxation stops, often at its first step in the second functional, once it is predicted to gain under 4 meV more in the first or 8 meV in the second (16 after its first step), and that gain is counted. One that runs out of steps may have up to 50 meV left. The size correction (after Kumagai and Oba) uses a static permittivity of 26 to 29 by axis. Of the structures in PBEsol, 60 began from random distortions, at charges of +1, 0, −1, −2 and −3. Where PBEsol left other forms near the best there, the lowest few were relaxed in r²SCAN too. Last, eight in PBEsol began from the best structure of a nearby charge. That stage found no clearly lower state that is counted. Since the first supercell's size can decide between close structures, six more of them, at charges of 0, −1 and −2, were relaxed in r²SCAN in a larger one too. No clearly lower state came of that.", "Only the nearest neighbours are listed, so longer bonds may be left out.", "Every value leaves out spin–orbit coupling, which in r²SCAN hardly changes the host's gap.", "The host was relaxed with its symmetry kept. On a coarser k-mesh that both codes took, VASP's gap with the supercell's PAW files differs from our DFT code's in HSE06 by +0.005 eV (+0.1%), and in DD-RSH-CAM by +0.012 eV (+0.2%).", "DD-RSH-CAM's share of exact exchange comes from the electronic permittivity in r²SCAN, and wasn't made self-consistent. Fitted to the screening in the random-phase approximation on r²SCAN's bands, its inverse range is 1.53 Å⁻¹.", "The search can still miss a lower structure. In 91 settled defects of a random sample, twelve further random starting structures at each charge that they held lowered the least energy at some Fermi level by over 0.1 eV in 11, in r²SCAN's first supercell. The median of those falls was 0.4 eV (17% of the gap), and the largest 1.9 eV. Counting unstable charges too, 27 of 424 states fell by over 0.1 eV. This record's values include no such further random structures.", "To scale any error here, 0.1 eV is 1.9% of this crystal's gap in HSE06. The tests and other runs of ours that the methods' notes cite mostly used earlier builds of the programs."], "on r²SCAN": ["Aligned by the mean electrostatic potential, HSE06's valence-band top lies 0.78 eV below r²SCAN's, and its conduction-band bottom 0.14 eV above r²SCAN's, whose gap is 4.39 eV with the supercell's settings. Unless it is said below, a deep level stays put while those edges move, so its depth changes by that edge's shift.", "With r²SCAN, VASP also relaxed the states that are stable or nearly so in a larger supercell, of 200 atoms whose images lie 14.2 Å apart, and corrected them likewise. That changed their energies by +0.10 eV at +1, +0.13 eV at 0, +0.06 eV at −1 and +0.02 eV at −2. The results include those changes, while the structures and the relaxation that follows a capture are the first cell's. Any other charge takes the change of the nearest one that was repeated. Counting from the valence-band top, the first cell alone gave (+1/0) at 0.51 eV; (0/−1) at 1.47 eV; (−1/−2) at 3.92 eV.", "At a charge of −1, with two unpaired electrons and 82% of the atoms' spin on one Ni, it has 5 O at 2.03 to 2.12 Å, where La had 12 O at 2.52 to 2.85 Å (of which 7 O are now 3.05 to 3.58 Å away), and lies 0.9 Å off the site. At a charge of −2, with one unpaired electron and 85% of the atoms' spin on one Ni, it has 4 O at 2.00 to 2.09 Å, where La had 12 O at 2.52 to 2.85 Å (of which 8 O are now 2.96 to 3.87 Å away), and lies 1.2 Å off the site. At a charge of 0, with one unpaired electron and 74% of the atoms' spin on one Ni, it has 5 O at 1.94 to 1.98 Å, where La had 12 O at 2.52 to 2.85 Å (of which 7 O are now 3.15 to 3.75 Å away), and lies 1.0 Å off the site. At a charge of +1, it has 5 O at 1.81 to 1.94 Å, where La had 12 O at 2.52 to 2.85 Å (of which 7 O are now 3.15 to 3.83 Å away), and lies 1.1 Å off the site.", "At a charge of −2 the defect can capture a hole from the valence-band top, which frees 3.88 eV. The atoms then move, by 10.4 amu^½ Å in mass-weighted distance, and give 1.73 eV to phonons, so the emission peaks at 2.16 eV. Of that relaxation, 0.41 eV is the correction for the cell's size, mostly for the ions' polarisation beyond it. The motion and its forces are only those within the cell. Any error in HSE06's gap passes into these energies. So this capture's relaxation probably includes a step from one well to another, which one pair of parabolas doesn't describe, and no phonon energy, Huang–Rhys factor, barrier or width is given. This isn't the light of a transition within Ni's own d or f shells, which wasn't calculated. The hole is taken from its band's edge, though by this method it first traps itself in this crystal, by 0.36 eV, which would lower the zero-phonon line by as much. In our tests of an earlier version of this method in GaN, emission peaks were 0.15 to 0.9 eV too low, or 4 to 26% of its gap.", "Where Ni has a partly filled d or f shell, its levels are less sure, since r²SCAN misplaces such a shell. Much of the conduction-band bottom lies on La, whose 4f levels r²SCAN misplaces, so the defect's levels are less sure than usual.", "O₂ is taken as no richer than at 1000 K and 1 bar, and all else is at 0 K. With the Fermi level less than 1.38 eV below the conduction-band bottom its energy is below zero, so it would form until it had pushed the Fermi level back.", "The size correction reaches 1.6 eV in the first supercell, so the energy at a charge of −3 is less sure. The level (+1/0) lies inside r²SCAN's own valence band, and would leave the gap if it moved with that edge to HSE06's. HSE06 often makes so wide a gap too narrow, by a few tenths of an eV or, in the widest, by over 2 eV, so levels may lie further from one edge or both than is given, and one just inside the true gap may be missed. The edges' error also passes into the formation energies of charged states, and of those with a shallow or localised carrier.", "The chemical potentials rest on energies at 0 K in r²SCAN, by our DFT code, of the elements, the host and any competing phases, each relaxed within its symmetry and searched for lower magnetic states in small cells. Those phases were picked from lists of known and predicted crystals by earlier calculations and learned potentials' estimates, so one may have been missed. Unmeasured cells that seem to be only the host with a little of the guest weren't counted."], "on HSE06": ["Our DFT code then relaxed the perfect cell and six of the defect's structures in HSE06, on the same lattice. The perfect cell's atoms moved by up to 0.03 Å, which gained 0.03 eV, and the defect's structures were given the same moves beforehand. The valence-band top and the gap of 5.48 eV are HSE06's by our DFT code for the crystal's own cell, whose atoms were relaxed likewise, but on a k-mesh and with its symmetry kept. That widened the gap by 0.16 eV.", "At each structure's end our DFT code searched for a lower electronic state, with the net spin free. The atoms were held in that search, so it can miss a state that is lower only once they have moved. For the states that count it found none more than 0.03 eV lower.", "At a charge of +1 the defect was also relaxed from the structure and spin that it has in DD-RSH-CAM, which gave the state that counts, whose gain on relaxing is from there.", "With r²SCAN, VASP also relaxed the states that are stable or nearly so in a larger supercell, of 200 atoms whose images lie 14.2 Å apart, and corrected them likewise. That changed their energies by +0.10 eV at +1, +0.13 eV at 0, +0.06 eV at −1 and +0.02 eV at −2. HSE06 wasn't run in that cell, and its energies at those charges are given the same changes. Any other charge takes the change of the nearest one that was repeated.", "As the Fermi level rises through the gap, the defect's charge goes from +1 to 0, then −1, then −2. (+1/0) lies 0.32 eV above the valence-band top and 5.16 eV below the conduction-band bottom. (0/−1) lies 1.00 eV above the valence-band top and 4.48 eV below the conduction-band bottom. (−1/−2) lies 3.98 eV above the valence-band top and 1.50 eV below the conduction-band bottom.", "Counting from the valence-band top, the study from r²SCAN's energies, in HSE06's gap of 5.32 eV on r²SCAN's structure, has (+1/0) at 0.54 eV; (0/−1) at 1.41 eV; (−1/−2) at 3.88 eV.", "At a charge of −1, with two unpaired electrons and 85% of the atoms' spin on one Ni, it has 5 O at 2.03 to 2.10 Å, where La had 12 O at 2.49 to 2.87 Å (of which 7 O are now 3.08 to 3.59 Å away), and lies 0.9 Å off the site. At a charge of 0, with one unpaired electron and 76% of the atoms' spin on one Ni, it has 5 O at 1.92 to 1.98 Å, where La had 12 O at 2.49 to 2.87 Å (of which 7 O are now 3.18 to 3.75 Å away), and lies 1.0 Å off the site. At a charge of −2, with one unpaired electron and 89% of the atoms' spin on one Ni, it has 4 O at 2.02 to 2.13 Å, where La had 12 O at 2.49 to 2.87 Å (of which 8 O are now 2.91 to 3.82 Å away), and lies 1.2 Å off the site. At a charge of +1, it has 5 O at 1.92 to 1.98 Å, where La had 12 O at 2.49 to 2.87 Å (of which 7 O are now 3.16 to 3.59 Å away), and lies 1.0 Å off the site.", "The defect's own relaxation in HSE06 gained 1.19 eV at +1, 0.03 eV at 0, 0.02 eV at −1, 0.04 eV at −2 and 0.03 eV at −3.", "At a charge of −2 the defect can capture a hole from the valence-band top, which frees 3.98 eV. The atoms then move, by 10.4 amu^½ Å in mass-weighted distance, and give 1.71 eV to phonons, so the emission peaks at 2.27 eV. Of that relaxation, 0.42 eV is the correction for the cell's size, mostly for the ions' polarisation beyond it. The motion and its forces are only those within the cell. Any error in HSE06's gap passes into these energies. So this capture's relaxation probably includes a step from one well to another, which one pair of parabolas doesn't describe, and no phonon energy, Huang–Rhys factor, barrier or width is given. This isn't the light of a transition within Ni's own d or f shells, which wasn't calculated. This hybrid's light, as it's calculated here, wasn't checked against measurement.", "Where Ni has a partly filled d or f shell, its levels are less sure, since its starting structures and spins come from semilocal functionals, and a hybrid too can misplace such a shell. Much of the conduction-band bottom lies on La, whose 4f levels r²SCAN misplaces, so the defect's levels are less sure than usual.", "HSE06 often makes so wide a gap too narrow, by a few tenths of an eV or, in the widest, by over 2 eV, so levels may lie further from one edge or both than is given, and one just inside the true gap may be missed.", "The search can miss holes that are trapped on separate anions, and the hybrid was given a further start for them only where its notes say so, on one choice of atoms. So a state with several holes may lie lower than any here, by some tenths of an eV or more, which would move or add levels on the valence band's side."], "on DD-RSH-CAM": ["Our DFT code then relaxed the perfect cell and six of the defect's structures in DD-RSH-CAM, on the same lattice. The perfect cell's atoms moved by up to 0.02 Å, which gained 0.02 eV, and the defect's structures were given the same moves beforehand. The valence-band top and the gap of 6.42 eV are DD-RSH-CAM's by our DFT code for the crystal's own cell, whose atoms were relaxed likewise, but on a k-mesh and with its symmetry kept. That widened the gap by 0.10 eV. DD-RSH-CAM's share of exact exchange falls from 100% at short range to 23% at long range, which is the inverse of the crystal's electronic permittivity, and is half way between at 0.3 Å.", "At each structure's end our DFT code searched for a lower electronic state, with the net spin free. The atoms were held in that search, so it can miss a state that is lower only once they have moved. At a charge of +1 the state that counts is that search's, with opposed moments and no net spin, and lies 1.00 eV below the state with no net spin from which the search began, which is part of its gain on relaxing. At a charge of −3 it found a state 0.33 eV lower, with a net moment of 0.0 μB, which isn't counted, since a carrier is in a band or a wide orbital there, which gains too much by exchange with itself in so small a cell.", "At a charge of +1 the defect was also relaxed from the structure and spin that it has in HSE06, which gave no clearly lower state that it holds tightly.", "With r²SCAN, VASP also relaxed the states that are stable or nearly so in a larger supercell, of 200 atoms whose images lie 14.2 Å apart, and corrected them likewise. That changed their energies by +0.10 eV at +1, +0.13 eV at 0, +0.06 eV at −1 and +0.02 eV at −2. DD-RSH-CAM wasn't run in that cell, and its energies at those charges are given the same changes. Any other charge takes the change of the nearest one that was repeated.", "As the Fermi level rises through the gap, the defect's charge goes from +1 to 0, then −1, then −2. (+1/0) lies 0.62 eV above the valence-band top and 5.79 eV below the conduction-band bottom. (0/−1) lies 0.88 eV above the valence-band top and 5.54 eV below the conduction-band bottom. (−1/−2) lies 5.64 eV above the valence-band top and 0.78 eV below the conduction-band bottom.", "Counting from the valence-band top, the study from r²SCAN's energies, in HSE06's gap of 5.3 eV, has (+1/0) at 0.54 eV; (0/−1) at 1.41 eV; (−1/−2) at 3.88 eV. That puts (+1/0) 4.78 eV, (0/−1) 3.91 eV and (−1/−2) 1.44 eV below HSE06's conduction-band bottom.", "At a charge of −1, with two unpaired electrons and 91% of the atoms' spin on one Ni, it has 5 O at 2.03 to 2.10 Å, where La had 12 O at 2.51 to 2.86 Å (of which 7 O are now 3.08 to 3.61 Å away), and lies 0.9 Å off the site. At a charge of 0, with one unpaired electron and 66% of the atoms' spin on one Ni, it has 5 O at 1.96 to 2.01 Å, where La had 12 O at 2.51 to 2.86 Å (of which 7 O are now 3.15 to 3.72 Å away), and lies 1.0 Å off the site. At a charge of −2, with one unpaired electron and 91% of the atoms' spin on one Ni, it has 5 O at 2.05 to 2.87 Å, where La had 12 O at 2.51 to 2.86 Å (of which 7 O are now 2.99 to 3.75 Å away), and lies 1.1 Å off the site. At a charge of +1, it has 5 O at 2.01 to 2.16 Å, where La had 12 O at 2.51 to 2.86 Å (of which 7 O are now 3.01 to 3.55 Å away), and lies 0.9 Å off the site.", "The defect's own relaxation in DD-RSH-CAM gained 1.27 eV at +1, 0.03 eV at 0, 0.02 eV at −1, 0.08 eV at −2 and 0.05 eV at −3.", "At a charge of 0 the defect can capture an electron from the conduction-band bottom, which frees 5.54 eV. The atoms then move, by 2.1 amu^½ Å in mass-weighted distance, and give 1.14 eV to phonons, so the emission peaks at 4.40 eV. Of that relaxation, 0.42 eV is the correction for the cell's size, mostly for the ions' polarisation beyond it. The motion and its forces are only those within the cell. By the forces that set off that motion, the phonons' mean energy is 69 meV, and so the Huang–Rhys factor is 17. That makes the band 0.66 eV wide at half its height in the cold, and 0.71 eV at 300 K. The two states' parabolas cross 4.3 eV up, which is the classical barrier to capture without light. Any error in DD-RSH-CAM's gap passes into these energies. The two charges' structures weren't found in matching places and orientations, and copies that are alike in the crystal can differ in energy in this supercell at its one k-point. So the final state was relaxed again from its copy nearest the initial structure, and ended 0.05 eV lower. The forces lead towards that copy, so the relaxation and distance above are to it. Stiff modes rule the phonons' mean energy, so the Huang–Rhys factor is a lower bound. This isn't the light of a transition within Ni's own d or f shells, which wasn't calculated. This hybrid's light, as it's calculated here, wasn't checked against measurement.", "Where Ni has a partly filled d or f shell, its levels are less sure, since its starting structures and spins come from semilocal functionals, and a hybrid too can misplace such a shell. Much of the conduction-band bottom lies on La, whose 4f levels r²SCAN misplaces, so the defect's levels are less sure than usual.", "In our tests on oxides of Zn, Cd or main-group metals, DD-RSH-CAM's gap was usually wider than the measured one, in nine of them by 0.7 eV on average. So this gap may be too wide, and levels may lie nearer one edge or both than is given.", "The search can miss holes that are trapped on separate anions, and the hybrid was given a further start for them only where its notes say so, on one choice of atoms. So a state with several holes may lie lower than any here, by some tenths of an eV or more, which would move or add levels on the valence band's side."]}, "run_times": ["HSE06 single point, with a search for lower states, in our DFT code, 2 runs (80 atoms): 240 to 514 s each on 8 vCPUs (AMD EPYC).", "HSE06 relaxation, with a search for lower states, in our DFT code, 7 runs (80 atoms): 300 to 2,833 s each on 8 vCPUs (AMD EPYC, Intel Xeon).", "HSE06 band edges of the host in our DFT code (10 atoms): 9 s on 16 vCPUs (AMD EPYC).", "HSE06 relaxation of the host's own cell in our DFT code (10 atoms): 35 s on 8 vCPUs (Intel Xeon).", "HSE06 band edges of the host in our DFT code (10 atoms): 36 s on 8 vCPUs (Intel Xeon).", "DD-RSH-CAM single point, with a search for lower states, in our DFT code, 2 runs (80 atoms): 349 to 544 s each on 8 vCPUs (AMD EPYC).", "DD-RSH-CAM relaxation, with a search for lower states, in our DFT code, 8 runs (80 atoms): 354 to 16,226 s each on 8 vCPUs (AMD EPYC, Intel Xeon).", "DD-RSH-CAM band edges of the host in our DFT code (10 atoms): 19 s on 16 vCPUs (AMD EPYC).", "DD-RSH-CAM relaxation of the host's own cell in our DFT code (10 atoms): 54 s on 8 vCPUs (Intel Xeon).", "DD-RSH-CAM band edges of the host in our DFT code (10 atoms): 38 s on 8 vCPUs (AMD EPYC).", "HSE06 single point of a reference in our DFT code, 2 runs (1 to 4 atoms): 67 to 104 s each on 8 vCPUs (AMD EPYC).", "r²SCAN single point, with a search for lower states, in our DFT code, 5 runs (80 atoms): 42 to 180 s each on 8 vCPUs (AMD EPYC, Intel Xeon).", "r²SCAN single point of a reference in our DFT code, 2 runs (1 to 4 atoms): 5 s each on 8 vCPUs (AMD EPYC).", "G₀W₀ of the host in our DFT code (10 atoms): 23 s on 16 vCPUs (Intel Xeon).", "G₀W₀ of a doped supercell in our DFT code (80 atoms): 62 s on 16 vCPUs (AMD EPYC)."]}